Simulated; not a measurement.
{"formula": "Pr9Sb5O5", "space_group": "P4/n", "property": "Mössbauer parameters", "of": {"nucleus": "121Sb"}, "method": {"name": "r²SCAN+rVV10", "program": "our DFT code", "known_error": "In our tests its isomer shifts missed 16 measured ones by 0.5 mm/s on average, and its quadrupole couplings missed 83 measured ones of various elements, three of them Sb's, by 10% in the median."}, "notes": ["The parameters are for atoms at rest. Velocities are for the γ ray of 37.13 keV. The coupling is eQVzz, for the ground level's tabulated quadrupole moment Q of −543 mb (Stone, IAEA, INDC(NDS)-0833, 2021). A site's number counts its element's sites in the structure's order.", "The isomer shift is against InSb, from the density at the nucleus by a straight line that is fitted to the measured shifts of 16 sites. In our tests that line put InSb itself at +0.47 mm/s, and not at zero. How well it ranks similar crystals hasn't been tested. Any hyperfine field from the 4f moments of Pr is left out.", "Spin–orbit coupling is left out, which can move the gradients at and beside Sb. In our tests it moved some heavy elements' by next to nothing, and Bi's in Bi₂Se₃ by over half.", "The remaining notes are on the crystal's structure and ground state.", "Pr is calculated as trivalent, with its 4f electrons held in the core, so their moment and levels are left out. Its PAW file is pslibrary's, regenerated with an added f projector that was set by agreement with VASP.", "The ground state's values with spin–orbit coupling are our DFT code's without it, plus the changes that VASP finds in r²SCAN, since our DFT code can't add it with our PAW files that hold 4f electrons in the core."], "caution": "Some of these results are doubtful; see the notes after them.", "structure": {"origin_choice": 2, "cell": {"a": 10.285, "c": 9.262}, "sites": [["Pr", "2c", 0.25, 0.25, 0.1675], ["Pr", "8g", 0.0235, 0.1686, 0.5013], ["Pr", "8g", 0.0462, 0.6469, 0.1546], ["Sb", "2c", 0.25, 0.25, 0.814], ["Sb", "8g", 0.0531, 0.653, 0.7988], ["O", "2c", 0.25, 0.25, 0.4324], ["O", "8g", 0.025, 0.6289, 0.4094]], "relaxed_in": "r²SCAN+rVV10", "starting_structure": "a measured one from the Crystallography Open Database"}, "values": {"sites": {"Sb1": {"isomer_shift_mm_per_s": 1.31, "quadrupole_coupling_mm_per_s": 0.45, "Vzz_1e21_V_per_m2": -1.02, "asymmetry": 0, "Vzz_axis": "along c (along its bonds to O and Pr)"}, "Sb2": {"isomer_shift_mm_per_s": 1.43, "quadrupole_coupling_mm_per_s": -1.17, "Vzz_1e21_V_per_m2": 2.66, "asymmetry": 0.29, "Vzz_axis": "towards a neighbouring Pr"}}, "mean_isomer_shift_mm_per_s": 1.41}, "ground_state": {"method": "r²SCAN+rVV10", "program": "our DFT code", "energy_above_hull_meV_per_atom": 0, "magnetic_order_without_4f_moments": "none"}, "notes_on_the_results": {"notes": ["At Sb1, a coarser mesh of k-points changes the quadrupole coupling by 0.08 mm/s.", "At Sb2, a coarser mesh of k-points changes the quadrupole coupling by 0.10 mm/s.", "By Löwdin's projections, Sb1's valence shell holds 1.57 s and 3.99 p electrons, of which the p orbital along the axis of Vzz holds 1.36 electrons, and the two across it 1.32 each on average; Sb2's valence shell holds 1.56 s and 4.02 p electrons, of which the p orbital along the axis of Vzz holds 1.32 electrons, and the two across it 1.35 each on average. These counts move charge from anions to cations, so they compare only between sites with like neighbours, and to about 0.03 electron. In our tests an imbalance of under 0.2 electron followed the gradient poorly. In a few test crystals an s electron was worth about −19 mm/s of shift, and a p electron +1."]}, "run_times": {"this_property": ["Our DFT code, r²SCAN+rVV10 single point with electric field gradients, 2 runs (38 atoms): 28 s (54 k-points) and 72 s (108 k-points) on 16 vCPUs.", "Our DFT code, r²SCAN+rVV10 single point (38 atoms, 96 k-points): 2.1 min on 16 vCPUs (Intel Xeon).", "Together these used 60 vCPU-minutes."]}}